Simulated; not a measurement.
{"formula": "AcB2O4I", "space_group": "P-1", "property": "relaxed structure and formation energy", "method": {"name": "r²SCAN", "program": "dft", "known_error": "On oxides and halides in our tests, it missed measured formation enthalpies by 0.07 eV per atom and volumes by 1% on average."}, "notes": ["The values with spin–orbit coupling rest on a further run, with no atom moved. All the others leave it out.", "The hull is built from a list of measured and predicted phases of these elements, in the same method. Most of those were relaxed by a learned potential and then loosely by DFT, which in a few left the potential's cell as it was.", "A label such as B1 counts that element's sites, in the structure's order.", "Our list of phases has no other structure of this formula, so none was compared.", "Actinium has no stable isotope, so this crystal is radioactive.", "The gap in r²SCAN is typically 20 to 30% too narrow, by our tests."], "values": {"formation_energy_eV_per_atom": -2.809, "energy_above_hull_meV_per_atom": 0, "cohesive_energy_eV_per_atom": 6.37, "band_gap_eV": 3.85, "gap_is_direct": false, "least_direct_gap_eV": 3.9, "density_g_per_cm3": 5.64, "volume_Å3_per_atom": 16.17, "magnetic_order": "none", "formation_energy_with_spin_orbit_eV_per_atom": -2.803, "band_gap_with_spin_orbit_eV": 3.77, "least_direct_gap_with_spin_orbit_eV": 3.77, "dimensions_of_bonding": 3, "is_polar": false, "nearest_neighbours_Å": {"B–O": 1.33, "Ac–O": 2.5, "B–I": 3.19}, "neighbours": {"Ac": "7 O at 2.50 to 2.92 Å and 3 I (1 at 3.40, 1 at 3.49 and 1 at 3.57 Å)", "B1": "3 O (1 at 1.35, 1 at 1.39 and 1 at 1.40 Å) and 1 I at 3.19 Å", "B2": "3 O (1 at 1.33, 1 at 1.39 and 1 at 1.40 Å)", "O1 and O4": "2 B at 1.39 to 1.40 Å (130 to 132° apart) and 1 Ac at 2.84 to 2.85 Å", "O2": "1 B at 1.35 Å and 3 Ac (1 at 2.60, 1 at 2.74 and 1 at 2.92 Å)", "O3": "1 B at 1.33 Å and 2 Ac at 2.50 and 2.62 Å", "I": "1 B at 3.19 Å and 3 Ac (1 at 3.40, 1 at 3.49 and 1 at 3.57 Å)"}, "shortest_distances_of_other_pairs_Å": {"Ac–B": 3.2}, "lowest_mixture_of_other_formulas": [{"formula": "AcB3O6", "space_group": "P2_1/c", "share_of_atoms": 0.833, "formation_energy_eV_per_atom": -3.0, "structure_is_by_analogy": true}, {"formula": "AcI3", "space_group": "P6_3/m", "share_of_atoms": 0.167, "formation_energy_eV_per_atom": -1.853, "structure_is_by_analogy": true}], "energy_above_that_mixture_meV_per_atom": 0}, "structure": {"cell": {"a": 4.321, "b": 6.853, "c": 9.255, "alpha": 82.8, "beta": 89.66, "gamma": 72.19}, "sites": [["Ac", "2i", 0.216, 0.0395, 0.2017], ["B", "2i", 0.1619, 0.3485, 0.8689], ["B", "2i", 0.4389, 0.4464, 0.1691], ["O", "2i", 0.1041, 0.4749, 0.157], ["O", "2i", 0.1607, 0.1566, 0.9218], ["O", "2i", 0.3702, 0.7484, 0.8127], ["O", "2i", 0.4687, 0.3752, 0.847], ["I", "2i", 0.144, 0.222, 0.5495]], "relaxed_in": "r²SCAN", "before_relaxation": {"source": "a guess, made by putting other elements into a known structure and scaling its cell", "space_group": "P-1", "cell": {"a": 4.431, "b": 6.929, "c": 8.573, "alpha": 82.08, "beta": 89.24, "gamma": 72.11}, "sites": [["Ac", "2i", 0.2152, 0.0311, 0.2226], ["B", "2i", 0.1625, 0.3509, 0.8534], ["B", "2i", 0.4369, 0.4376, 0.1923], ["O", "2i", 0.1009, 0.464, 0.1761], ["O", "2i", 0.1617, 0.1535, 0.919], ["O", "2i", 0.3652, 0.7641, 0.7928], ["O", "2i", 0.4768, 0.3751, 0.8187], ["I", "2i", 0.147, 0.2032, 0.5426]]}}, "notes_on_the_results": {"notes": ["DFT reaches this structure both by itself and after a learned potential has taken the relaxation's first steps. No distortion of lower symmetry was looked for, except any that an order of spins or orbitals brings, so the crystal may be unstable against one.", "Through its 7 O and 3 I, Ac shares faces with 2 Ac and 1 B, edges with 4 Ac and 2 B, and corners with 5 B. Through its 3 O and 1 I, B1 shares a face with 1 Ac, an edge with 1 Ac, and corners with 3 Ac and 2 B (B–O–B 130 to 132°). Through its 3 O, B2 shares an edge with 1 Ac, and corners with 2 Ac and 2 B (B–O–B 130 to 132°).", "The formation energy is relative to fcc Ac, α-rhombohedral B, O₂ molecules and solid I₂.", "No moments survive from a start with parallel spins.", "The band gap is indirect, from a point near k = (0.16, 0.08, 0.23) to Γ. At their nearest, the two edges' k-points lie 0.27 Å⁻¹ apart. The least direct gap lies at Γ. Here k is in the reciprocal axes of the conventional cell."]}, "run_times": {"relaxation_and_ground_state": ["The learned potential PET-MAD, first guess at the structure, which DFT may not use (16 atoms): 18 s on 4 vCPUs (AMD EPYC).", "r²SCAN single point, 3 runs (16 atoms): from 22 s (162 k-points) to 42 s (48 k-points, spin-polarised) on 16 vCPUs (Intel Xeon), summing to 88 s.", "r²SCAN single point (16 atoms, 30 k-points): 16 s on 4 vCPUs (Intel Xeon).", "r²SCAN relaxation, 3 runs (16 atoms): from 14 s (30 k-points, 2 steps) to 52 s (30 k-points, 10 steps) on 16 vCPUs (Intel Xeon), summing to 1.8 min.", "r²SCAN single point with band energies, 2 runs (16 atoms, 48 k-points): 17 s (bands at 76 k-points) and 36 s (bands at 170 k-points) on 16 vCPUs (Intel Xeon).", "r²SCAN+SOC single point with band energies (16 atoms, 30 k-points, bands at 14 k-points): 55 s on 16 vCPUs (Intel Xeon).", "Together these used 83 vCPU-minutes."]}}